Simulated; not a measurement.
{"formula": "TiMn6Ge6", "space_group": "P6/mmm", "property": "optical response and colour of a metal", "method": {"name": "r²SCAN", "program": "dft", "known_error": "In our tests on 21 metals, its reflectance near 633 nm missed the measured one by 4 percentage points in the median, but by 19 to 28 in copper, TiN and AuAl₂, and in an earlier test by 38 in VN."}, "notes": ["The spectrum is that of independent particles, without local fields or spin–orbit coupling. The free electrons' damping isn't calculated, but taken as 0.1 eV. The transitions between bands are smeared by 0.1 eV, and their lifetimes, which would smooth peaks and dips, are left out.", "A reflectance is a flat surface's at normal incidence, and the colour is that of its mirror reflection in daylight. They and ε are means over polarisations. The film is free-standing and has that mean ε, and the sunlight is AM1.5G. The sphere is far smaller than the wavelength, and a value for a range is a mean over photon energy.", "These are the figures of the magnetic order that is given, and can change much with that order. The plasma energy and colour can be far off if the moments are false.", "The lowest plasmon is taken as the first energy at which ε₁ rises through zero with an ε₂ under 2, or under 5 if that zero is sharp. The strongest peak of energy loss can lie far higher. Over 8 eV ε₁ often grazes zero, so the plasmon can be many eV wide, and another zero could have counted. Its energy hasn't been tested against measurement.", "The remaining notes are on the crystal's structure and ground state.", "r²SCAN can give a metal moments that are too large, or that the real one lacks, and can choose the wrong order."], "structure": {"cell": {"a": 5.073, "c": 8.111}, "sites": [["Ti", "1a", 0, 0, 0], ["Mn", "6i", 0.5, 0, 0.2497], ["Ge", "2c", "1/3", "2/3", 0], ["Ge", "2d", "1/3", "2/3", 0.5], ["Ge", "2e", 0, 0, 0.3291]], "relaxed_in": "r²SCAN", "starting_structure": "a calculated one, made by putting other elements into a structure from the Materials Project or the Crystallography Open Database and relaxing it with the learned potential PET-OMat"}, "values": {"unscreened_plasma_energy_of_free_electrons_eV": 2.99, "least_unscreened_plasma_energy_over_polarisations_eV": 2.48, "polarisation_of_plasmon_and_onset": "along c", "lowest_plasmon_eV": 18.9, "interband_onset_eV": null, "reflectance_percent": {"450 nm": 49, "550 nm": 53, "633 nm": 56, "650 nm": 56}, "permittivity_at_633_nm": {"ε1": 4.4, "ε2": 27}, "interband_ε2": {"0.5 eV": 49, "0.75 eV": 44, "1 eV": 33, "1.25 eV": 27, "1.5 eV": 23, "2 eV": 27, "3 eV": 15, "5 eV": 12}, "colour_CIELAB": {"L*": 78, "a*": 1, "b*": 4, "C*": 5}, "sunlight_absorbed_by_an_opaque_piece_percent": 45, "daylight_through_a_10_nm_film_percent": 20, "width_of_hyperbolic_range_eV": 0.0, "absorption_of_a_small_sphere_in_water_um2_per_um3": {"400 to 700 nm": 13, "700 to 1350 nm": 4.3}, "mean_interband_ε2_from_800_to_2500_nm": 35}, "ground_state": {"method": "r²SCAN", "program": "dft", "energy_above_hull_meV_per_atom": 31, "magnetic_order": "ferrimagnetic"}, "notes_on_the_results": {"notes": ["The free electrons' plasma energy is 2.99 eV (2.5 across c and 3.8 along c). The plasmon is given for light polarised along c, where the crystal conducts best. That polarisation's ε₁ first rises through zero at 1.45 eV, but with an ε₂ of 22 that is too damped to count as a plasmon. The lowest zero that is sharp, or has little loss, is the plasmon at 18.90 eV.", "For light polarised along c, the ε₂ of the transitions between bands is already over 1 at 0.3 eV, the lowest energy that is looked at, so no onset is given. A clear window, in which it stays under 1 just above the plasmon, is looked for only where the plasmon lies under 5 eV.", "The absorption of a small sphere of it in water has no strong, clear peak between 0.5 and 5 eV, but rises to 39 μm² per μm³ by 5 eV. The sphere's plasmon needs ε₁ near −3.5 and a small ε₂.", "From 0.38 eV to 1.45 eV, ε₁ is negative for one polarisation and positive for another, and that is the widest of several such stretches. But to count as hyperbolic it has to be larger in size than ε₂ in both, and no such range is 0.05 eV wide. Within that stretch it comes nearest at 0.72 eV, where ε is 28 + 40i across c and −28 + 59i along c."]}, "run_times": {"this_property": ["r²SCAN single point with independent-particle optics (13 atoms, 600 k-points, 192 bands, k·p interpolation between the k-points, spin-polarised): 2.0 min on 16 vCPUs (AMD EPYC)."]}}